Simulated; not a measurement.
{"formula": "LiTl3Te2S6", "space_group": "C2/m", "property": "refractive index and optical absorption", "method": {"name": "r²SCAN with spin–orbit coupling, by independent particles, with the shift that would give HSE06's gap without the coupling, and without excitons, local fields or phonons", "program": "dft", "known_error": "In our tests it missed 15 measured gaps of compounds of Tl, Pb or Bi by 0.4 eV on average, mostly too low, and eight refractive indices were 4% too high."}, "notes": ["Each transition is smeared by 0.1 eV, which limits how well an onset is placed.", "The remaining notes are on the crystal's structure and ground state.", "The ground state's two gaps alone don't show whether spin–orbit coupling has inverted the bands.", "With spin–orbit coupling a gap in r²SCAN is usually too narrow, unless the bands are inverted, so it needn't be nearer the real one than the gap without."], "caution": "The crystal's structure or ground state is in some doubt; see the notes after the results.", "values": {"refractive_index_at_long_wavelengths": 4.19, "electronic_permittivity": 17.5, "refractive_index_at_589_nm": 4.85, "refractive_index_at_589_nm_by_polarisation": {"at 15° from a": 4.64, "along b": 4.93, "at 31° from c": 4.99}, "birefringence_at_long_wavelengths": 0.367, "birefringence_at_589_nm": 0.35, "abbe_number": null, "onset_of_direct_absorption_at_1_per_μm_eV": 0.89, "onset_above_band_gap_eV": 0.41, "onset_of_direct_absorption_at_10_per_μm_eV": 1.34, "direct_absorption_at_589_nm_per_μm": 41, "efficiency_of_an_ideal_solar_cell_0.5_μm_thick_by_direct_absorption_percent": 11.1}, "structure": {"cell": {"a": 6.817, "b": 11.761, "c": 7.676, "beta": 106.51}, "sites": [["Li", "2a", 0, 0, 0], ["Tl", "2d", 0, 0.5, 0.5], ["Tl", "4h", 0, 0.1605, 0.5], ["Te", "4g", 0, 0.3342, 0], ["S", "4i", 0.2743, 0, 0.8116], ["S", "8j", 0.2398, 0.1705, 0.206]], "relaxed_in": "r²SCAN", "starting_structure": "a calculated one from the Alexandria database"}, "ground_state": {"method": "r²SCAN", "program": "dft", "energy_above_hull_meV_per_atom": 55, "magnetic_order": "none"}, "notes_on_the_results": {"notes": ["Every transition is moved up by 0.19 eV, which without the coupling would make the least direct gap 0.83 eV, as in HSE06. The coupling narrows r²SCAN's least direct gap by 0.17 eV, to 0.47 eV, which the shift makes 0.66 eV. It narrows r²SCAN's band gap by 0.17 eV, and the same change turns the 0.64 eV in HSE06 into 0.48 eV.", "Some polarisation reaches 1 per μm at 0.69 eV, and at 0.97 eV all of them do, a spread of 0.28 eV. The first polarisation lies at 19° from a and the last along b, 90° apart.", "Up to 8 eV, the mean ε₂, smoothed by 0.1 eV, has peaks of 23 at 2.8 eV and 4.4 at 7.1 eV.", "Light of 589 nm lies above the direct gap, so the index there is the real part of a complex one, which we haven't tested and which can change fast with the wavelength. The mean index doesn't rise from 656 nm to 486, where it is 4.79 and 4.36, so it has no Abbe number.", "Sunlight (AM1.5G) offers 66.8 mA/cm² above the band gap of 0.48 eV, of which a film 500 nm thick on a mirror, with no reflection at its front, absorbs 55.3 by direct transitions. With only the radiative loss of a perfect absorber with that gap, a film's efficiency would be 11.1%.", "Without the coupling, by the same functional and shift, absorption would reach 1 per μm at 1.02 eV, which is 0.38 eV above its band gap of 0.64 eV; the spread between polarisations would be 0.29 eV; at 589 nm the absorption would be 36 per μm and the index 4.98; a film's efficiency would be 16.3%.", "The remaining notes are on the crystal's structure and ground state.", "In r²SCAN, a gap as narrow as this crystal's is often half the real one, or less."]}, "run_times": {"this_property": ["r²SCAN single point, 2 runs (12 atoms): 8 s (32 k-points) and 30 s (160 k-points) on 4 vCPUs (Intel Xeon).", "HSE06 single point with band energies (12 atoms, 63 k-points, bands at 4 k-points): 17 s on 16 vCPUs (Intel Xeon).", "r²SCAN+SOC single point with band energies (12 atoms, 60 k-points, with a search for the band edges over many further k-points): 13 s on 16 vCPUs (Intel Xeon).", "r²SCAN+SOC ground state and band symmetries (12 atoms, 4×4×4 k-mesh): 50 s on 16 vCPUs (Intel Xeon).", "r²SCAN+SOC single point with independent-particle optics (12 atoms, 180 k-points, 1,440-point k-mesh for the optics, 220 bands): 6.4 min on 16 vCPUs (Intel Xeon).", "r²SCAN single point with independent-particle optics (12 atoms, 180 k-points, 1,440-point k-mesh for the optics, 110 bands): 59 s on 16 vCPUs (Intel Xeon).", "r²SCAN single point with independent-particle optics (12 atoms, 108 k-points, 110 bands, k·p interpolation between the k-points): 88 s on 4 vCPUs (Intel Xeon).", "Together these used 2.5 vCPU-hours."]}}